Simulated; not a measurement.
{"material": "MgEr on Ge(111)", "family": "metallic compounds on silicon and germanium", "design": {"semiconductor": "Ge", "face": "(111)", "contact": "MgEr"}, "name": "MgEr on Ge(111)", "semiconductor": "Ge", "semiconductor_face": "(111)", "contact": "MgEr", "contact_structure": "relaxed from COD 1524576", "contact_space_group": "Pm-3m", "spin": "none, so any magnetic order is left out", "terminating_element": null, "segregated_element": null, "method": "Periodic cells of alternating semiconductor and contact, each with two interfaces and its own orientation of the contact, which takes the strain. The learned potential PET-MAD chose each cell's endings and arrangement. Our DFT code then relaxed all but the semiconductor's middle in r²SCAN (PAW, 480 eV). A barrier joins r²SCAN's Fermi level to the bulk's HSE06 band edges through the electrostatic potential in that middle, with spin–orbit coupling in the valence edge. It and the interface energy are means of the cell's two interfaces. The interface energy is against the bulk semiconductor and the strained contact, whose strain energy is the learned potential's, at the chemical potentials given, which are in the middle of any range that is left free, and against the pure element for any added atoms. That with no reservoir has each cell at the potentials that favour it least, of those that the two crystals allow. A relaxation has settled once its forces are under 0.12 eV/Å and the next step promises under 0.03 eV, or once they are under 0.35 eV/Å and two steps have gained under 0.03 eV.", "check_against_measurements": {"summary": "This method failed its comparison with measurements on such contacts. Against published barriers of 12 compound contacts on Si and Ge, half of them sputtered nitrides and most with one reading, it was 0.30 eV off (root mean square). The difference between two contacts was 0.36 eV off, which is worse than the 0.26 eV of predicting none, and had the right sign in only 7 of 18 pairs that differ by 0.2 eV or more. Three of the nitrides, including the worst miss, had an amorphous layer at the interface, which the calculation lacks, but it fails without them too. SiGe and interface energies are unchecked. So these values are this method's, and aren't known to be a real contact's.", "properties": {}}, "known_limit": "In the comparison with measurements, six of the seven contacts on Ge whose electron barriers were calculated under 0.35 eV measure 0.49 to 0.60 eV. So a low calculated electron barrier on Ge, or a high one for holes, is probably not a real contact's. Where our DFT code holds a lanthanide's 4f shell in the core, it uses pslibrary's PAW files with an added f projector. That projector was set by agreement with VASP, so a repeat in VASP isn't wholly independent.", "notes": ["the 4f electrons of Er are held in the core, as for a trivalent atom", "every interface is clean and at 0 K; the search lets the outer 3 to 4 Å of each crystal mix, which for a reactive metal can take up most or all of the contact, as that may be only 11 Å thick", "the search is short and can miss the lowest arrangement, and the barriers have no image lowering or band bending", "the k-mesh is shifted to leave out the zone's centre, so states at a band's very edge aren't sampled; a negative barrier means that the Fermi level lies in the band, and its size is rough", "VASP supplied the band edges' small steps from the k-mesh to the true extrema, and the spin–orbit shift", "the learned potential was given Y in place of Er"], "caution": "Some of these results are doubtful; see the notes after them.", "electron_barrier_eV": 0.5, "hole_barrier_eV": 0.16, "hse06_band_gap_eV": 0.65, "interface_energy_J_per_m2": -1.36, "interface_energy_with_no_reservoir_J_per_m2": -1.32, "values_are": "means over the cells", "cells_without_a_result": 0, "barrier_standard_error_eV": 0.14, "barrier_standard_error_is": "from these cells' scatter", "chemical_potentials_against_the_elements_eV": {"Ge": 0.0, "Mg": -0.09, "Er": -0.09}, "cells": [{"contact_face": "(111)", "contact_strains_percent": [-0.2, -0.2], "area_angstrom2": 97.6, "formula": "Er26Ge109Mg20", "electron_barrier_eV": 0.35, "hole_barrier_eV": 0.3, "interface_energy_J_per_m2": -1.42, "depth_of_the_deepest_atom_whose_bonding_differs_from_the_bulks_angstrom": 4.1, "k_mesh": [4, 4, 1], "largest_force_eV_per_angstrom": 0.094, "relaxation_settled": true, "thickest_mixed_layer_angstrom": 5.3, "contact_atoms": 46, "contact_atoms_over_3.6_angstrom_from_the_semiconductors": 6, "structure_from_the_learned_potential": {"lattice_angstrom": [[-2.007, 10.427, 0.0], [-8.027, -6.951, 0.0], [-2.924, -6.168, 37.487]], "species": ["Mg", "Er", "Er", "Ge", "Er", "Ge", "Ge", "Er", "Mg", "Ge", "Mg", "Mg", "Er", "Ge", "Ge", "Ge", "Er", "Ge", "Ge", "Ge", "Er", "Er", "Ge", "Ge", "Er", "Ge", "Ge", "Ge", "Ge", "Ge", "Ge", "Ge", "Ge", "Ge", "Ge", "Ge", "Ge", "Ge", "Ge", "Ge", "Ge", "Ge", "Ge", "Ge", "Ge", "Ge", "Ge", "Ge", "Ge", "Ge", "Ge", "Ge", "Ge", "Ge", "Ge", "Ge", "Ge", "Ge", "Ge", "Ge", "Ge", "Ge", "Ge", "Ge", "Ge", "Ge", "Ge", "Ge", "Ge", "Ge", "Ge", "Ge", "Ge", "Ge", "Ge", "Ge", "Ge", "Ge", "Ge", "Ge", "Ge", "Ge", "Ge", "Ge", "Ge", "Ge", "Ge", "Ge", "Ge", "Ge", "Ge", "Ge", "Ge", "Ge", "Ge", "Ge", "Ge", "Ge", "Ge", "Ge", "Ge", "Ge", "Ge", "Ge", "Ge", "Ge", "Ge", "Ge", "Ge", "Mg", "Ge", "Ge", "Er", "Er", "Er", "Ge", "Mg", "Er", "Ge", "Ge", "Ge", "Ge", "Ge", "Mg", "Er", "Er", "Mg", "Er", "Er", "Ge", "Ge", "Ge", "Ge", "Er", "Ge", "Mg", "Mg", "Mg", "Mg", "Er", "Er", "Er", "Er", "Mg", "Mg", "Mg", "Mg", "Er", "Er", "Er", "Er", "Mg", "Mg", "Mg", "Mg"], "cartesian_positions_angstrom": [[-8.351, 4.343, -15.975], [-7.353, -1.393, -15.336], [-3.127, 2.536, -15.38], [-4.782, -2.633, -14.983], [-3.995, 7.644, -14.364], [-4.555, 4.485, -13.901], [-8.217, -4.343, -14.598], [-6.572, 2.187, -13.954], [-9.945, 3.354, -13.719], [-8.949, 0.439, -13.631], [-4.327, -0.321, -13.741], [-1.986, 5.015, -13.22], [-7.231, 5.616, -13.173], [-2.025, 1.826, -12.727], [-2.117, -0.645, -12.185], [-4.378, 6.037, -11.954], [-7.181, -0.781, -11.602], [-4.386, 0.426, -11.14], [-9.108, 4.068, -11.159], [-7.063, 2.692, -11.099], [-2.056, 8.159, -10.965], [-4.131, 3.329, -11.118], [-1.077, 3.673, -11.058], [-6.637, -3.766, -10.866], [-3.926, -2.404, -10.746], [-8.037, 0.012, -8.837], [-3.95, 6.998, -8.789], [-7.978, -6.863, -8.733], [-4.046, 0.075, -8.658], [-6.095, 3.407, -8.735], [-1.949, 3.496, -8.67], [-6.072, -3.47, -8.482], [-4.025, 4.672, -7.886], [-1.967, 8.148, -7.8], [-1.981, 1.176, -7.824], [-6.093, 1.144, -7.774], [-3.956, -2.284, -7.766], [-7.994, 4.618, -7.746], [-8.062, -2.214, -7.741], [-8.027, -2.317, -5.325], [-2.007, 8.11, -5.325], [-6.02, 1.158, -5.325], [-8.027, 4.634, -5.325], [-2.007, 1.158, -5.325], [-4.013, 4.634, -5.325], [-4.013, -2.317, -5.325], [-6.02, -1.158, -4.506], [-8.027, 2.317, -4.506], [-4.013, 2.317, -4.506], [-6.02, 5.793, -4.506], [-8.027, -4.634, -4.506], [-2.007, 5.793, -4.506], [-2.007, -1.158, -4.506], [-6.02, -1.158, -2.048], [-8.027, 2.317, -2.048], [-4.013, 2.317, -2.048], [-6.02, 5.793, -2.048], [-8.027, -4.634, -2.048], [-2.007, 5.793, -2.048], [-2.007, -1.158, -2.048], [-4.013, 0.0, -1.229], [-6.02, 3.476, -1.229], [-2.007, 3.476, -1.229], [-4.013, 6.951, -1.229], [-6.02, -3.476, -1.229], [-8.027, 0.0, -1.229], [-2.007, 10.427, -1.229], [-4.013, 0.0, 1.229], [-6.02, 3.476, 1.229], [-2.007, 3.476, 1.229], [-4.013, 6.951, 1.229], [-6.02, -3.476, 1.229], [-8.027, 0.0, 1.229], [0.0, 0.0, 1.229], [-2.007, 1.158, 2.048], [-4.013, 4.634, 2.048], [-8.027, -2.317, 2.048], [-2.007, 8.11, 2.048], [-4.013, -2.317, 2.048], [-6.02, 1.158, 2.048], [-8.027, 4.634, 2.048], [-2.007, 1.158, 4.506], [-4.013, 4.634, 4.506], [-8.027, -2.317, 4.506], [-2.007, 8.11, 4.506], [-4.013, -2.317, 4.506], [-6.02, 1.158, 4.506], [-8.027, 4.634, 4.506], [-8.027, -4.634, 5.325], [-2.007, 5.793, 5.325], [-6.02, -1.158, 5.325], [-8.027, 2.317, 5.325], [-2.007, -1.158, 5.325], [-4.013, 2.317, 5.325], [-6.02, 5.793, 5.325], [-6.03, -1.165, 7.751], [-4.097, 2.244, 7.756], [-2.073, -1.114, 7.774], [-1.989, 5.685, 7.796], [-8.038, -4.578, 7.81], [-6.121, 5.85, 7.833], [-8.124, 2.276, 7.847], [-6.085, 3.486, 8.577], [-3.97, 6.971, 8.538], [-0.097, 0.054, 8.639], [-2.124, 3.314, 8.68], [-4.051, -0.014, 8.764], [-8.011, -0.059, 8.784], [-6.102, -3.371, 8.92], [-5.898, -0.77, 10.668], [-6.099, 3.75, 11.009], [-3.025, 6.992, 10.843], [-0.926, 4.661, 10.867], [-5.936, 6.782, 11.075], [-3.244, 1.53, 11.265], [-0.439, 0.141, 11.12], [-6.314, -5.683, 12.328], [-8.494, 1.467, 11.42], [-3.742, 4.563, 11.756], [-2.136, -1.431, 12.158], [-0.677, 2.279, 12.492], [-5.907, 1.144, 12.617], [-7.72, -0.91, 13.102], [-4.632, -1.183, 13.492], [-5.685, 3.94, 13.898], [-3.198, 6.662, 13.786], [-2.466, 3.435, 14.032], [-6.926, -3.644, 14.761], [-1.408, 0.145, 14.564], [-4.212, -3.672, 13.969], [-4.248, 1.286, 14.635], [-8.954, -1.458, 15.298], [-8.496, 3.685, 14.895], [-7.34, 1.101, 15.266], [-3.821, 4.777, 16.081], [-6.614, 4.272, 16.948], [-2.232, 7.655, 16.707], [-5.081, -0.71, 16.708], [-1.41, 3.037, 16.776], [-7.99, -1.374, 18.018], [-4.279, 2.207, 17.545], [-9.544, 3.912, 17.579], [-5.349, 7.141, 16.753], [-7.282, 1.695, 18.767], [-3.256, 5.148, 18.632], [-6.017, -3.804, 18.676], [-2.431, -0.352, 18.617], [-1.192, 2.759, 19.964], [-5.358, -0.643, 19.99], [-2.174, 7.959, 19.838], [-6.177, 4.34, 20.21], [-8.405, -1.171, 21.234], [-4.098, 2.145, 21.228], [-9.262, 3.838, 20.867], [-5.294, 7.336, 20.087]]}, "structure_relaxed_in_r2scan": {"lattice_angstrom": [[-2.007, 10.427, 0.0], [-8.027, -6.951, 0.0], [-2.869, -6.149, 37.082]], "species": ["Mg", "Er", "Er", "Ge", "Er", "Ge", "Ge", "Er", "Mg", "Ge", "Mg", "Mg", "Er", "Ge", "Ge", "Ge", "Er", "Ge", "Ge", "Ge", "Er", "Er", "Ge", "Ge", "Er", "Ge", "Ge", "Ge", "Ge", "Ge", "Ge", "Ge", "Ge", "Ge", "Ge", "Ge", "Ge", "Ge", "Ge", "Ge", "Ge", "Ge", "Ge", "Ge", "Ge", "Ge", "Ge", "Ge", "Ge", "Ge", "Ge", "Ge", "Ge", "Ge", "Ge", "Ge", "Ge", "Ge", "Ge", "Ge", "Ge", "Ge", "Ge", "Ge", "Ge", "Ge", "Ge", "Ge", "Ge", "Ge", "Ge", "Ge", "Ge", "Ge", "Ge", "Ge", "Ge", "Ge", "Ge", "Ge", "Ge", "Ge", "Ge", "Ge", "Ge", "Ge", "Ge", "Ge", "Ge", "Ge", "Ge", "Ge", "Ge", "Ge", "Ge", "Ge", "Ge", "Ge", "Ge", "Ge", "Ge", "Ge", "Ge", "Ge", "Ge", "Ge", "Ge", "Ge", "Ge", "Mg", "Ge", "Ge", "Er", "Er", "Er", "Ge", "Mg", "Er", "Ge", "Ge", "Ge", "Ge", "Ge", "Mg", "Er", "Er", "Mg", "Er", "Er", "Ge", "Ge", "Ge", "Ge", "Er", "Ge", "Mg", "Mg", "Mg", "Mg", "Er", "Er", "Er", "Er", "Mg", "Mg", "Mg", "Mg", "Er", "Er", "Er", "Er", "Mg", "Mg", "Mg", "Mg"], "cartesian_positions_angstrom": [[-8.412, 4.339, -15.802], [-7.455, -1.238, -15.304], [-3.166, 2.586, -15.323], [-4.99, -2.339, -14.382], [-4.121, 7.693, -14.252], [-4.54, 4.537, -13.823], [-8.219, -4.275, -14.521], [-6.595, 2.191, -13.838], [-10.075, 3.33, -13.682], [-8.972, 0.459, -13.548], [-4.04, 0.004, -13.557], [-1.976, 5.002, -13.266], [-7.194, 5.558, -13.059], [-1.985, 1.897, -12.727], [-2.032, -0.528, -11.853], [-4.345, 6.048, -11.818], [-7.17, -0.905, -11.713], [-4.541, 0.444, -10.986], [-9.09, 3.988, -11.108], [-6.952, 2.762, -11.041], [-2.128, 8.011, -10.944], [-4.046, 3.324, -11.144], [-1.072, 3.746, -11.044], [-6.639, -3.822, -10.851], [-3.984, -2.36, -10.804], [-7.998, -0.035, -8.914], [-3.998, 6.988, -8.816], [-7.961, -6.902, -8.722], [-4.054, 0.061, -8.596], [-6.069, 3.39, -8.711], [-1.935, 3.489, -8.668], [-6.077, -3.502, -8.485], [-4.012, 4.669, -7.896], [-1.951, 8.089, -7.834], [-1.974, 1.16, -7.831], [-6.102, 1.124, -7.76], [-3.976, -2.319, -7.781], [-7.979, 4.591, -7.74], [-8.043, -2.228, -7.742], [-8.027, -2.317, -5.325], [-2.007, 8.11, -5.325], [-6.02, 1.158, -5.325], [-8.027, 4.634, -5.325], [-2.007, 1.158, -5.325], [-4.013, 4.634, -5.325], [-4.013, -2.317, -5.325], [-6.02, -1.158, -4.506], [-8.027, 2.317, -4.506], [-4.013, 2.317, -4.506], [-6.02, 5.793, -4.506], [-8.027, -4.634, -4.506], [-2.007, 5.793, -4.506], [-2.007, -1.158, -4.506], [-6.02, -1.158, -2.048], [-8.027, 2.317, -2.048], [-4.013, 2.317, -2.048], [-6.02, 5.793, -2.048], [-8.027, -4.634, -2.048], [-2.007, 5.793, -2.048], [-2.007, -1.158, -2.048], [-4.013, 0.0, -1.229], [-6.02, 3.476, -1.229], [-2.007, 3.476, -1.229], [-4.013, 6.951, -1.229], [-6.02, -3.476, -1.229], [-8.027, 0.0, -1.229], [-2.007, 10.427, -1.229], [-4.013, 0.0, 1.229], [-6.02, 3.476, 1.229], [-2.007, 3.476, 1.229], [-4.013, 6.951, 1.229], [-6.02, -3.476, 1.229], [-8.027, 0.0, 1.229], [0.0, 0.0, 1.229], [-2.007, 1.158, 2.048], [-4.013, 4.634, 2.048], [-8.027, -2.317, 2.048], [-2.007, 8.11, 2.048], [-4.013, -2.317, 2.048], [-6.02, 1.158, 2.048], [-8.027, 4.634, 2.048], [-2.007, 1.158, 4.506], [-4.013, 4.634, 4.506], [-8.027, -2.317, 4.506], [-2.007, 8.11, 4.506], [-4.013, -2.317, 4.506], [-6.02, 1.158, 4.506], [-8.027, 4.634, 4.506], [-8.027, -4.634, 5.325], [-2.007, 5.793, 5.325], [-6.02, -1.158, 5.325], [-8.027, 2.317, 5.325], [-2.007, -1.158, 5.325], [-4.013, 2.317, 5.325], [-6.02, 5.793, 5.325], [-6.006, -1.151, 7.758], [-4.071, 2.247, 7.759], [-2.065, -1.135, 7.78], [-1.972, 5.662, 7.808], [-8.032, -4.588, 7.807], [-6.103, 5.826, 7.831], [-8.104, 2.268, 7.841], [-6.065, 3.463, 8.568], [-3.945, 6.946, 8.569], [-0.081, 0.033, 8.626], [-2.1, 3.287, 8.727], [-4.021, -0.005, 8.784], [-8.007, -0.074, 8.794], [-6.084, -3.379, 8.89], [-5.895, -0.818, 10.662], [-6.121, 3.831, 10.979], [-2.99, 7.03, 10.901], [-1.015, 4.67, 10.913], [-5.901, 6.767, 11.031], [-3.222, 1.459, 11.364], [-0.428, 0.11, 11.107], [-6.302, -5.681, 12.376], [-8.434, 1.482, 11.427], [-3.785, 4.559, 11.743], [-2.101, -1.428, 12.2], [-0.666, 2.282, 12.486], [-5.904, 1.048, 12.655], [-7.632, -0.953, 13.024], [-4.602, -1.272, 13.505], [-5.701, 3.781, 13.828], [-3.318, 6.642, 13.812], [-2.486, 3.424, 14.032], [-6.985, -3.638, 14.785], [-1.382, 0.163, 14.596], [-4.307, -3.815, 13.885], [-4.18, 1.195, 14.59], [-8.989, -1.38, 15.152], [-8.517, 3.569, 14.919], [-7.27, 1.025, 15.246], [-3.966, 4.688, 15.984], [-6.609, 4.25, 16.845], [-2.212, 7.897, 16.682], [-5.114, -0.779, 16.718], [-1.422, 3.032, 16.692], [-8.076, -1.299, 17.878], [-4.266, 2.192, 17.445], [-9.511, 4.014, 17.611], [-5.347, 7.129, 16.553], [-7.28, 1.727, 18.729], [-3.24, 5.232, 18.454], [-6.018, -3.681, 18.449], [-2.408, -0.351, 18.422], [-1.174, 2.77, 19.757], [-5.383, -0.596, 19.899], [-2.137, 8.032, 19.938], [-6.243, 4.439, 20.07], [-8.397, -1.257, 20.954], [-4.146, 2.229, 20.941], [-9.28, 3.935, 20.786], [-5.296, 7.402, 19.815]]}}, {"contact_face": "(111)", "contact_strains_percent": [-0.2, -0.2], "area_angstrom2": 97.6, "formula": "Er25Ge109Mg21", "electron_barrier_eV": 0.64, "hole_barrier_eV": 0.01, "interface_energy_J_per_m2": -1.3, "rough_electron_barriers_at_the_semiconductors_upper_and_lower_faces_from_the_field_in_its_middle_eV": [0.69, 0.58], "depth_of_the_deepest_atom_whose_bonding_differs_from_the_bulks_angstrom": 4.1, "k_mesh": [4, 4, 1], "largest_force_eV_per_angstrom": 0.072, "relaxation_settled": true, "thickest_mixed_layer_angstrom": 4.7, "contact_atoms": 46, "contact_atoms_over_3.6_angstrom_from_the_semiconductors": 9, "structure_from_the_learned_potential": {"lattice_angstrom": [[-2.007, 10.427, 0.0], [-8.027, -6.951, 0.0], [3.206, 7.585, 37.709]], "species": ["Mg", "Er", "Er", "Er", "Ge", "Ge", "Mg", "Ge", "Mg", "Mg", "Er", "Ge", "Er", "Ge", "Ge", "Er", "Ge", "Er", "Ge", "Ge", "Er", "Ge", "Ge", "Ge", "Ge", "Er", "Ge", "Ge", "Ge", "Ge", "Ge", "Ge", "Ge", "Ge", "Ge", "Ge", "Ge", "Ge", "Ge", "Ge", "Ge", "Ge", "Ge", "Ge", "Ge", "Ge", "Ge", "Ge", "Ge", "Ge", "Ge", "Ge", "Ge", "Ge", "Ge", "Ge", "Ge", "Ge", "Ge", "Ge", "Ge", "Ge", "Ge", "Ge", "Ge", "Ge", "Ge", "Ge", "Ge", "Ge", "Ge", "Ge", "Ge", "Ge", "Ge", "Ge", "Ge", "Ge", "Ge", "Ge", "Ge", "Ge", "Ge", "Ge", "Ge", "Ge", "Ge", "Ge", "Ge", "Ge", "Ge", "Ge", "Ge", "Ge", "Ge", "Ge", "Ge", "Ge", "Ge", "Ge", "Ge", "Ge", "Ge", "Ge", "Ge", "Ge", "Ge", "Ge", "Ge", "Ge", "Ge", "Mg", "Ge", "Er", "Er", "Er", "Ge", "Mg", "Ge", "Er", "Ge", "Ge", "Ge", "Mg", "Mg", "Ge", "Ge", "Er", "Ge", "Ge", "Mg", "Er", "Ge", "Er", "Er", "Mg", "Mg", "Mg", "Mg", "Er", "Er", "Er", "Er", "Mg", "Mg", "Mg", "Mg", "Er", "Er", "Er", "Er", "Mg", "Mg", "Mg", "Mg"], "cartesian_positions_angstrom": [[-5.277, 0.913, -16.332], [-1.349, 4.138, -15.896], [-2.407, 9.322, -15.862], [-6.595, 5.985, -15.593], [-7.404, 3.157, -15.487], [-3.743, 5.975, -15.25], [-2.632, 1.275, -14.802], [-9.419, -0.129, -14.689], [-3.76, -1.484, -14.618], [-7.555, -5.282, -14.109], [-4.672, 3.517, -13.521], [-5.258, 0.606, -13.669], [-7.222, -1.681, -13.252], [-1.559, 3.253, -13.184], [-1.23, -0.406, -13.163], [-8.331, 2.177, -12.903], [-6.146, 6.936, -12.772], [-3.201, 6.851, -12.28], [-7.581, 4.97, -12.158], [-6.111, 0.838, -11.34], [-3.715, -0.921, -11.403], [-2.414, 4.292, -11.135], [-6.089, -3.179, -11.03], [-5.842, 3.359, -10.965], [-8.514, -0.189, -10.995], [-0.354, 1.866, -10.917], [-2.644, 9.312, -10.864], [-4.008, 6.959, -8.99], [-2.028, 3.505, -8.688], [-4.036, 0.016, -8.726], [-5.942, -3.423, -8.58], [-6.005, 3.462, -8.54], [-2.037, 10.36, -8.563], [-8.079, 0.003, -8.585], [-2.067, 1.146, -7.801], [-4.02, 4.727, -7.808], [-3.89, -2.29, -7.798], [-8.026, 4.642, -7.807], [-8.021, -2.32, -7.789], [-6.012, 1.122, -7.775], [-2.107, 8.024, -7.762], [-8.027, -2.317, -5.325], [-2.007, 8.11, -5.325], [-6.02, 1.158, -5.325], [-8.027, 4.634, -5.325], [-2.007, 1.158, -5.325], [-4.013, 4.634, -5.325], [-4.013, -2.317, -5.325], [-6.02, -1.158, -4.506], [-8.027, 2.317, -4.506], [-4.013, 2.317, -4.506], [-6.02, 5.793, -4.506], [-8.027, -4.634, -4.506], [-2.007, 5.793, -4.506], [-2.007, -1.158, -4.506], [-6.02, -1.158, -2.048], [-8.027, 2.317, -2.048], [-4.013, 2.317, -2.048], [-6.02, 5.793, -2.048], [-8.027, -4.634, -2.048], [-2.007, 5.793, -2.048], [-2.007, -1.158, -2.048], [-4.013, 0.0, -1.229], [-6.02, 3.476, -1.229], [-2.007, 3.476, -1.229], [-4.013, 6.951, -1.229], [-6.02, -3.476, -1.229], [-8.027, 0.0, -1.229], [-2.007, 10.427, -1.229], [-4.013, 0.0, 1.229], [-6.02, 3.476, 1.229], [-2.007, 3.476, 1.229], [-4.013, 6.951, 1.229], [-6.02, -3.476, 1.229], [-8.027, 0.0, 1.229], [0.0, 0.0, 1.229], [-2.007, 1.158, 2.048], [-4.013, 4.634, 2.048], [-8.027, -2.317, 2.048], [-2.007, 8.11, 2.048], [-4.013, -2.317, 2.048], [-6.02, 1.158, 2.048], [-8.027, 4.634, 2.048], [-2.007, 1.158, 4.506], [-4.013, 4.634, 4.506], [-8.027, -2.317, 4.506], [-2.007, 8.11, 4.506], [-4.013, -2.317, 4.506], [-6.02, 1.158, 4.506], [-8.027, 4.634, 4.506], [-8.027, -4.634, 5.325], [-2.007, 5.793, 5.325], [-6.02, -1.158, 5.325], [-8.027, 2.317, 5.325], [-2.007, -1.158, 5.325], [-4.013, 2.317, 5.325], [-6.02, 5.793, 5.325], [-8.042, -4.554, 7.749], [-2.06, -1.261, 7.794], [-5.986, -1.198, 7.754], [-2.13, 5.747, 7.78], [-7.967, 2.311, 7.788], [-6.023, 5.804, 7.854], [-4.052, 2.302, 7.834], [-2.04, 10.446, 8.417], [-3.996, -0.03, 8.716], [-2.039, 3.452, 8.756], [-8.072, -0.098, 8.557], [-6.02, -3.47, 8.822], [-4.038, 6.913, 8.853], [-6.005, 3.513, 8.853], [-5.683, -1.096, 10.685], [-0.112, 0.797, 10.715], [-8.114, -3.294, 11.103], [-8.163, 2.139, 10.854], [-2.938, 1.511, 11.104], [-8.637, -0.578, 10.934], [-5.546, 3.978, 11.638], [-4.628, -3.65, 11.917], [-3.526, 6.735, 11.808], [-1.241, -0.92, 12.037], [-2.888, 4.078, 12.765], [-5.463, 1.052, 12.294], [-6.938, -5.761, 13.032], [-7.378, -0.432, 13.422], [-6.397, -3.164, 13.665], [-7.159, 2.647, 13.615], [-3.909, -1.243, 13.628], [-1.537, 0.684, 13.876], [-1.899, 5.927, 14.282], [-4.2, 2.214, 14.366], [-1.845, 8.804, 14.669], [-4.191, 7.21, 14.854], [-1.028, 3.188, 14.915], [-6.193, 5.205, 14.728], [-3.332, 5.238, 16.48], [-6.866, 2.039, 16.266], [-2.314, 0.162, 16.313], [-6.039, -3.001, 16.376], [-7.159, -6.025, 17.292], [-3.05, -2.739, 17.533], [-8.358, -0.858, 16.98], [-4.013, 2.513, 17.671], [-1.002, 3.288, 18.52], [-5.22, -0.386, 18.226], [-2.073, 8.349, 18.296], [-6.118, 4.801, 18.275], [-7.182, 2.003, 19.511], [-3.148, 5.453, 19.744], [-5.962, -3.282, 19.613], [-2.053, 0.277, 19.419], [-7.181, -6.067, 20.679], [-2.9, -2.473, 20.808], [-8.133, -0.938, 20.211], [-4.173, 2.426, 20.725]]}, "structure_relaxed_in_r2scan": {"lattice_angstrom": [[-2.007, 10.427, 0.0], [-8.027, -6.951, 0.0], [3.174, 7.489, 37.301]], "species": ["Mg", "Er", "Er", "Er", "Ge", "Ge", "Mg", "Ge", "Mg", "Mg", "Er", "Ge", "Er", "Ge", "Ge", "Er", "Ge", "Er", "Ge", "Ge", "Er", "Ge", "Ge", "Ge", "Ge", "Er", "Ge", "Ge", "Ge", "Ge", "Ge", "Ge", "Ge", "Ge", "Ge", "Ge", "Ge", "Ge", "Ge", "Ge", "Ge", "Ge", "Ge", "Ge", "Ge", "Ge", "Ge", "Ge", "Ge", "Ge", "Ge", "Ge", "Ge", "Ge", "Ge", "Ge", "Ge", "Ge", "Ge", "Ge", "Ge", "Ge", "Ge", "Ge", "Ge", "Ge", "Ge", "Ge", "Ge", "Ge", "Ge", "Ge", "Ge", "Ge", "Ge", "Ge", "Ge", "Ge", "Ge", "Ge", "Ge", "Ge", "Ge", "Ge", "Ge", "Ge", "Ge", "Ge", "Ge", "Ge", "Ge", "Ge", "Ge", "Ge", "Ge", "Ge", "Ge", "Ge", "Ge", "Ge", "Ge", "Ge", "Ge", "Ge", "Ge", "Ge", "Ge", "Ge", "Ge", "Ge", "Ge", "Mg", "Ge", "Er", "Er", "Er", "Ge", "Mg", "Ge", "Er", "Ge", "Ge", "Ge", "Mg", "Mg", "Ge", "Ge", "Er", "Ge", "Ge", "Mg", "Er", "Ge", "Er", "Er", "Mg", "Mg", "Mg", "Mg", "Er", "Er", "Er", "Er", "Mg", "Mg", "Mg", "Mg", "Er", "Er", "Er", "Er", "Mg", "Mg", "Mg", "Mg"], "cartesian_positions_angstrom": [[-5.278, 1.084, -16.466], [-1.37, 4.135, -15.703], [-2.298, 9.554, -15.641], [-6.531, 5.952, -15.612], [-7.428, 3.175, -15.29], [-3.8, 5.764, -15.095], [-2.849, 1.084, -14.848], [-9.7, -0.044, -14.466], [-4.859, -1.551, -14.821], [-7.295, -4.994, -13.984], [-4.755, 3.43, -13.53], [-5.666, 0.678, -13.766], [-7.587, -1.552, -13.015], [-1.666, 2.937, -13.022], [-1.081, 0.254, -12.961], [-8.386, 2.37, -12.677], [-5.938, 7.033, -12.859], [-3.14, 6.837, -11.889], [-7.358, 5.108, -12.087], [-6.087, 0.923, -11.316], [-3.728, -0.67, -11.676], [-2.587, 4.119, -11.074], [-5.96, -2.982, -11.11], [-5.699, 3.437, -10.915], [-8.381, -0.057, -10.843], [-0.11, 2.067, -10.638], [-2.802, 9.501, -10.854], [-3.986, 6.903, -8.943], [-2.058, 3.482, -8.66], [-3.992, -0.059, -8.852], [-5.922, -3.404, -8.632], [-5.982, 3.445, -8.503], [-2.05, 10.319, -8.571], [-8.035, 0.032, -8.469], [-2.072, 1.106, -7.819], [-4.012, 4.721, -7.763], [-3.86, -2.31, -7.799], [-8.02, 4.644, -7.843], [-8.011, -2.329, -7.805], [-5.92, 1.087, -7.774], [-2.099, 8.001, -7.737], [-8.027, -2.317, -5.325], [-2.007, 8.11, -5.325], [-6.02, 1.158, -5.325], [-8.027, 4.634, -5.325], [-2.007, 1.158, -5.325], [-4.013, 4.634, -5.325], [-4.013, -2.317, -5.325], [-6.02, -1.158, -4.506], [-8.027, 2.317, -4.506], [-4.013, 2.317, -4.506], [-6.02, 5.793, -4.506], [-8.027, -4.634, -4.506], [-2.007, 5.793, -4.506], [-2.007, -1.158, -4.506], [-6.02, -1.158, -2.048], [-8.027, 2.317, -2.048], [-4.013, 2.317, -2.048], [-6.02, 5.793, -2.048], [-8.027, -4.634, -2.048], [-2.007, 5.793, -2.048], [-2.007, -1.158, -2.048], [-4.013, 0.0, -1.229], [-6.02, 3.476, -1.229], [-2.007, 3.476, -1.229], [-4.013, 6.951, -1.229], [-6.02, -3.476, -1.229], [-8.027, 0.0, -1.229], [-2.007, 10.427, -1.229], [-4.013, 0.0, 1.229], [-6.02, 3.476, 1.229], [-2.007, 3.476, 1.229], [-4.013, 6.951, 1.229], [-6.02, -3.476, 1.229], [-8.027, 0.0, 1.229], [0.0, 0.0, 1.229], [-2.007, 1.158, 2.048], [-4.013, 4.634, 2.048], [-8.027, -2.317, 2.048], [-2.007, 8.11, 2.048], [-4.013, -2.317, 2.048], [-6.02, 1.158, 2.048], [-8.027, 4.634, 2.048], [-2.007, 1.158, 4.506], [-4.013, 4.634, 4.506], [-8.027, -2.317, 4.506], [-2.007, 8.11, 4.506], [-4.013, -2.317, 4.506], [-6.02, 1.158, 4.506], [-8.027, 4.634, 4.506], [-8.027, -4.634, 5.325], [-2.007, 5.793, 5.325], [-6.02, -1.158, 5.325], [-8.027, 2.317, 5.325], [-2.007, -1.158, 5.325], [-4.013, 2.317, 5.325], [-6.02, 5.793, 5.325], [-8.05, -4.578, 7.754], [-2.047, -1.267, 7.787], [-6.001, -1.189, 7.754], [-2.125, 5.737, 7.784], [-7.97, 2.297, 7.788], [-6.022, 5.808, 7.854], [-4.082, 2.292, 7.825], [-2.027, 10.428, 8.425], [-3.989, -0.045, 8.699], [-2.057, 3.425, 8.729], [-8.074, -0.111, 8.57], [-6.025, -3.464, 8.792], [-4.031, 6.908, 8.867], [-6.019, 3.515, 8.854], [-5.616, -1.192, 10.659], [-0.089, 0.748, 10.744], [-8.149, -3.314, 10.959], [-8.114, 2.155, 10.788], [-2.918, 1.52, 10.979], [-8.675, -0.57, 10.956], [-5.51, 3.994, 11.588], [-4.554, -3.642, 12.035], [-3.606, 6.797, 11.8], [-1.423, -0.872, 11.998], [-2.846, 4.144, 12.6], [-5.446, 1.032, 12.18], [-6.9, -5.699, 13.029], [-7.374, -0.349, 13.373], [-6.431, -3.085, 13.619], [-7.158, 2.65, 13.523], [-3.919, -1.183, 13.59], [-1.567, 0.73, 13.855], [-1.903, 5.99, 14.193], [-4.159, 2.252, 14.205], [-1.885, 8.845, 14.493], [-4.274, 7.257, 14.782], [-1.071, 3.253, 14.812], [-6.168, 5.154, 14.722], [-3.331, 5.271, 16.346], [-6.923, 2.068, 16.144], [-2.306, 0.054, 16.233], [-5.964, -2.981, 16.312], [-7.17, -5.949, 16.976], [-3.032, -2.774, 17.537], [-8.37, -0.872, 16.763], [-3.986, 2.534, 17.457], [-0.951, 3.286, 18.327], [-5.196, -0.383, 18.056], [-2.033, 8.46, 17.896], [-6.169, 4.767, 18.205], [-7.144, 1.928, 19.267], [-3.136, 5.454, 19.517], [-5.883, -3.22, 19.598], [-2.095, 0.272, 19.235], [-7.082, -6.085, 20.229], [-2.908, -2.508, 20.807], [-8.114, -0.936, 20.056], [-4.205, 2.449, 20.429]]}}], "notes_on_the_results": {"notes": ["at hole barriers under 0.02 eV the Fermi level is inside r²SCAN's own valence band, whose holes may hold the barrier up", "in all of its cells the two crystals have mixed, so the interface isn't abrupt: the barrier there is that of the mixed layer found, and not of the contact's own crystal and face, and the interface energy includes the heat of that reaction, as far as this thin cell and short search let it go"]}, "run_times": ["structure search with the learned potential PET-MAD, 2 runs (155 atoms): 680 to 1,063 s each on 16 vCPUs (AMD EPYC).", "r²SCAN relaxation in our DFT code, 2 runs (155 atoms): 328 to 482 s each on 16 vCPUs (AMD EPYC).", "r²SCAN single point in our DFT code (155 atoms): 1,070 s on 60 vCPUs (Intel Xeon).", "r²SCAN single point in our DFT code (155 atoms): 260 s on 60 vCPUs (AMD EPYC)."]}